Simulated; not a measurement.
{"formula": "Re2SCl8", "space_group": "C2/m", "property": "orbital make-up of the electronic states", "method": {"name": "r²SCAN+rVV10, with Löwdin's projections of the states", "program": "our DFT code", "known_error": "In our tests on 61 crystals, our DFT code and VASP agreed within 0.05 eV on a centre and 1 point on a share nine times in ten, but another choice of orbitals often changes a share by 10 to 60% of itself, and typically moves a centre by 0.1 eV, or by 0.3 for an early metal's d and 0.7 for a metal's p."}, "notes": ["Our DFT code projects the states on free atoms' orbitals, made orthogonal by Löwdin's method, and our own script averages over energy, so counts and shares are approximate.", "A shell's centre is the mean energy of the middle 80% of its filled states, over all its element's atoms, and its marks are the means around their 10% and 90% points. Its count includes its share of the bonds, so a formally empty shell has one too.", "Energies are from the valence-band top, and states are counted down to −12 eV, or −17 for S 3p and Cl 3p. A shell may have gaps between its marks, so its centre is a mean and needn't be a level. Weight in a distant band can pull a mark far out, and the centre too.", "The shares of the highest filled and the lowest empty state are means over any states that are degenerate with them. Those within 0.3 eV can differ, since a flatter band nearby can outweigh that state.", "The rest of the states lies in shells that aren't named, such as most elements' outer s, or in no orbital, as between the atoms. Most metals' empty p shells aren't projected on, so their neighbours' counts and shares take in part of that weight.", "These states are calculated without spin–orbit coupling, which would split Re 5d."], "caution": "The crystal's structure or ground state is in some doubt; see the notes after the results.", "structure": {"cell": {"a": 7.592, "b": 10.521, "c": 7.393, "beta": 90.49}, "sites": [["Re", "4i", 0.1016, 0, 0.2641], ["S", "2a", 0, 0, 0], ["Cl", "4i", 0.1895, 0, 0.5958], ["Cl", "4i", 0.3916, 0, 0.2039], ["Cl", "8j", 0.0934, 0.2164, 0.2998]], "relaxed_in": "r²SCAN+rVV10", "starting_structure": "a calculated one from the Alexandria database"}, "values": {"filled_shells": {"Re 5d": {"electrons_per_atom": 5.1, "centre_eV": -4.11, "lower_mark_eV": -6.1, "upper_mark_eV": -0.4}, "S 3p": {"electrons_per_atom": 3.9, "centre_eV": -4.78, "lower_mark_eV": -7.1, "upper_mark_eV": -1.9}, "Cl 3p": {"electrons_per_atom": 5.3, "centre_eV": -3.3, "lower_mark_eV": -5.6, "upper_mark_eV": -1.6}}, "shares_within_0.3_eV_of_the_valence_band_top_percent": {"Re 5d": 50, "Cl 3p": 48, "the rest": 2}, "shares_within_0.3_eV_of_the_conduction_band_bottom_percent": {"Re 5d": 59, "Cl 3p": 39, "the rest": 2}, "shares_of_the_highest_filled_state_percent": {"Cl 3p": 53, "Re 5d": 45, "the rest": 2}, "shares_of_the_lowest_empty_state_percent": {"Re 5d": 62, "Cl 3p": 35, "S 3p": 1, "the rest": 2}}, "ground_state": {"method": "r²SCAN+rVV10", "program": "our DFT code", "energy_above_hull_meV_per_atom": 82, "magnetic_order": "none"}, "notes_on_the_results": {"notes": ["The remaining notes are on the crystal's structure and ground state.", "In r²SCAN+rVV10, a gap as narrow as this crystal's is often half the real one, or less."]}, "run_times": {"this_property": ["Our DFT code, r²SCAN+rVV10 single point with density of states (11 atoms, 180 k-points, 648-point k-mesh for the density of states): 52 s on 16 vCPUs (Intel Xeon)."]}}